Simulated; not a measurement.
{"formula": "SbOF", "space_group": "Pbca", "property": "electronic permittivity and Born charges", "method": {"name": "HSE06 perturbation theory, with the ions held, on the structure from r²SCAN+rVV10", "program": "dft", "known_error": "In our tests of HSE06 on 19 crystals without moments, the electronic permittivity was typically 2% from the measured one, and at worst 35% too low."}, "notes": ["The indices and the reflectance, at normal incidence, hold well below the gap and above the vibrations, and the polarisability is by Clausius and Mossotti's relation. A single permittivity is a mean over directions, and the single index and the reflectance follow from the mean electronic permittivity. The principal indices are listed lowest first, and the birefringence is their spread.", "Tensors have x along a and y in the plane of a and b, and a Born tensor is that of the atom at its site's listed position, with a row for each direction of the field. An element's sites are numbered in the structure's order.", "The structure's stability wasn't tested in HSE06.", "The values leave out spin–orbit coupling.", "The remaining notes are on the crystal's structure and ground state.", "The gap in r²SCAN+rVV10 is typically 20 to 30% too narrow, by our tests."], "values": {"electronic_permittivity": 3.62, "refractive_index": 1.9, "principal_refractive_indices": [1.846, 1.895, 1.963], "birefringence": 0.117, "reflectance_below_the_gap": 0.097, "electronic_polarisability_Å3_per_formula_unit": 5.38, "electronic_permittivity_tensor": [[3.59, 0, 0], [0, 3.41, 0], [0, 0, 3.85]], "born_charges_e": [{"site": "Sb1", "mean": 3.8, "tensor": [[4.18, 0.17, 0.15], [0.39, 3.29, -0.44], [0.09, -0.41, 3.92]]}, {"site": "Sb2", "mean": 3.71, "tensor": [[3.35, 0.3, -0.25], [0.25, 3.52, -0.54], [-0.18, -0.98, 4.27]]}, {"site": "O1", "mean": -2.18, "tensor": [[-1.91, -0.72, 0.24], [-0.46, -2.11, -0.89], [0.68, -1.24, -2.51]]}, {"site": "O2", "mean": -2.42, "tensor": [[-2.34, -0.03, 0.98], [0.28, -2.06, 0.86], [0.54, 1.32, -2.87]]}, {"site": "F1", "mean": -1.55, "tensor": [[-1.99, -0.48, -0.69], [0.08, -1.11, 0.45], [-0.8, 0.08, -1.56]]}, {"site": "F2", "mean": -1.36, "tensor": [[-1.28, 0.42, -0.46], [0.7, -1.53, 0.44], [-0.58, 0.31, -1.26]]}]}, "structure": {"cell": {"a": 5.447, "b": 12.181, "c": 11.657}, "sites": [["Sb", "8c", 0.1826, 0.2104, 0.1452], ["Sb", "8c", 0.2215, 0.5079, 0.3871], ["O", "8c", 0.0702, 0.0858, 0.0463], ["O", "8c", 0.1276, 0.6247, 0.2631], ["F", "8c", -0.0037, 0.6911, 0.0535], ["F", "8c", -0.0009, 0.091, 0.8031]], "relaxed_in": "r²SCAN+rVV10", "starting_structure": "a calculated one from the Materials Project"}, "ground_state": {"method": "r²SCAN+rVV10", "program": "dft", "energy_above_hull_meV_per_atom": 0, "magnetic_order": "none"}, "notes_on_the_results": {"notes": ["Light that passes straight through the layers has indices of 1.895 and 1.963, which differ by 0.068."]}, "run_times": {"this_property": ["HSE06 single point (48 atoms, 4 k-points): 69 s on 16 vCPUs (Intel Xeon).", "HSE06 DFPT permittivity and Born charges with their ground state (48 atoms, 4 k-points, further k-points of its own for the field's response): 3.6 min on 32 vCPUs (Intel Xeon).", "Together these used 2.2 vCPU-hours."]}}